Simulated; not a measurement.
{"formula": "MgHgSe2", "space_group": "P3m1", "property": "relaxed structure and formation energy", "method": {"name": "r²SCAN+rVV10", "program": "dft"}, "notes": ["A learned potential took the relaxation's first steps, and DFT finished it. No distortion of lower symmetry was looked for, except any that an order of spins or orbitals brings, so the crystal may be unstable against one.", "The values with spin–orbit coupling rest on a further run, with no atom moved. All the others leave it out.", "The hull is built from a list of measured and predicted phases of these elements, in the same method. Most of those were relaxed by a learned potential and then loosely by DFT, which in a few left the potential's cell as it was.", "A label such as Se1 counts that element's sites, in the structure's order.", "The formation energy is relative to hcp Mg, solid Hg and trigonal Se.", "Without spin–orbit coupling, a narrow gap in r²SCAN+rVV10 of a compound of Sb, Te, Hg or Tl can be too wide as well as too narrow.", "With spin–orbit coupling a gap in r²SCAN+rVV10 is usually too narrow, so it needn't be nearer the real one than the gap without."], "values": {"formation_energy_eV_per_atom": -0.783, "energy_above_hull_meV_per_atom": 80, "cohesive_energy_eV_per_atom": 2.77, "band_gap_eV": 0.73, "gap_is_direct": true, "least_direct_gap_eV": 0.73, "density_g_per_cm3": 6.47, "volume_Å3_per_atom": 24.56, "magnetic_order": "none", "formation_energy_with_spin_orbit_eV_per_atom": -0.787, "band_gap_with_spin_orbit_eV": 0.62, "least_direct_gap_with_spin_orbit_eV": 0.62, "dimensions_of_bonding": 3, "is_polar": true, "nearest_neighbours_Å": {"Hg–Se": 2.53, "Mg–Se": 2.6}, "neighbours": {"Mg": "6 Se (3 at 2.60 and 3 at 2.95 Å) [MgSe₆ octahedron, uneven bonds, angles 84 to 103°]", "Hg": "4 Se (1 at 2.53 and 3 at 2.75 Å) [HgSe₄ tetrahedron, angles 95 to 122°]", "Se1": "1 Hg at 2.53 Å and 3 Mg at 2.60 Å", "Se2": "3 Hg at 2.75 Å and 3 Mg at 2.95 Å"}, "shortest_distances_of_other_pairs_Å": {"Mg–Hg": 4.0}, "lowest_mixture_of_other_formulas": [{"formula": "HgSe", "space_group": "P3_221", "share_of_atoms": 0.5, "formation_energy_eV_per_atom": -0.254, "structure_is_from": "the Materials Project"}, {"formula": "MgSe", "space_group": "Fm-3m", "share_of_atoms": 0.5, "formation_energy_eV_per_atom": -1.473, "structure_is_from": "the Materials Project"}], "energy_above_that_mixture_meV_per_atom": 80}, "structure": {"cell": {"a": 4.061, "c": 6.881}, "sites": [["Mg", "1a", 0, 0, 0], ["Hg", "1b", "1/3", "2/3", 0.4706], ["Se", "1b", "1/3", "2/3", 0.8377], ["Se", "1c", "2/3", "1/3", 0.2608]], "relaxed_in": "r²SCAN+rVV10", "before_relaxation": {"source": "a calculated one from the Alexandria database", "space_group": "P3m1", "cell": {"a": 4.141, "c": 6.936}, "sites": [["Mg", "1a", 0, 0, 0], ["Hg", "1b", "1/3", "2/3", 0.4709], ["Se", "1b", "1/3", "2/3", 0.8432], ["Se", "1c", "2/3", "1/3", 0.2636]]}}, "notes_on_the_results": {"notes": ["Through its 6 Se, Mg shares edges with 6 Mg and 3 Hg, and corners with 6 Hg. Through its 4 Se, Hg shares edges with 3 Mg, and corners with 6 Mg and 6 Hg (Hg–Se–Hg 95°).", "Another structure of this formula, one from Alexandria in space group Pmn2_1, lies 45 meV per atom below the crystal. That structure has a formation energy of −0.829 eV per atom and 27.4 Å³ per atom, and is listed with 8 atoms in its primitive cell. On its own mesh of k-points, that structure's gap is 0.9 eV in r²SCAN+rVV10 (a full calculation, which looks between those k-points, may find it up to 1 eV narrower, or closed).", "The HgSe in the mixture lies 24 meV per atom below its usual form, which is in space group F-43m (COD 9000047).", "No moments survive from a start with parallel spins.", "The band gap is direct, at Γ."], "on_the_method": {"known_error": "On compounds with a large volume per atom in our tests, it missed measured formation enthalpies by 0.06 eV per atom and volumes by 1.7% on average. Its competing phases and elements may have used any of our builds. Put on one zero, their energies agreed within 0.13 meV per atom in nine of ten, but about one magnetic run in fifty ended in another state."}}, "run_times": {"relaxation_and_ground_state": ["The learned potential PET-MAD, first guess at the structure, which DFT may not use (4 atoms): 8 s on 4 vCPUs (AMD EPYC).", "r²SCAN+rVV10 single point, 4 runs (4 atoms): from 6 s (144 k-points, spin-polarised) to 8 s (144 k-points) on 4 vCPUs, summing to 28 s.", "r²SCAN+rVV10 relaxation (4 atoms, 240 k-points, 6 steps): 9 s on 4 vCPUs (AMD EPYC).", "r²SCAN+rVV10 single point with band energies, 2 runs (4 atoms, 288 k-points): 6 s (bands at 4 k-points) and 13 s (bands at 173 k-points) on 4 vCPUs (AMD EPYC).", "r²SCAN+rVV10+SOC single point with band energies (4 atoms, 144 k-points, bands at 9 k-points): 17 s on 4 vCPUs (Intel Xeon).", "r²SCAN+rVV10+SOC single point with band energies (4 atoms, 144 k-points, with a search for the band edges over many further k-points): 7 s on 16 vCPUs (AMD EPYC).", "Together these used 7.3 vCPU-minutes."]}}